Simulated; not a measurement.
{"formula": "Sc4SbTeSe2", "space_group": "P2/m", "property": "electric field gradients and quadrupole couplings", "method": {"name": "r²SCAN", "program": "dft", "known_error": "In our tests on 74 crystals, 83 quadrupole couplings of various elements lay typically 10% from the measured ones, and within 25% four times in five, though small ones can be far off."}, "notes": ["The gradients are for atoms at rest. Vzz is the tensor's principal value of largest size. A coupling is the size of eQVzz/h, for the isotope's tabulated quadrupole moment Q (Stone, IAEA, INDC(NDS)-0833, 2021). A site's number counts its element's sites in the structure's order.", "Spin–orbit coupling is left out, which can move the gradients at and beside Sb and Te. In our tests it moved some heavy elements' by next to nothing, and Bi's in Bi₂Se₃ by over half."], "caution": "Some of these results are doubtful; see the notes after them.", "structure": {"cell": {"a": 6.941, "b": 3.99, "c": 6.976, "beta": 109.22}, "sites": [["Sc", "2m", 0.2316, 0, 0.7203], ["Sc", "2n", 0.2481, 0.5, 0.2713], ["Sb", "1a", 0, 0, 0], ["Te", "1e", 0.5, 0.5, 0], ["Se", "1f", 0, 0.5, 0.5], ["Se", "1g", 0.5, 0, 0.5]], "relaxed_in": "r²SCAN", "starting_structure": "a calculated one from the Alexandria database"}, "values": {"sites": {"Sc1": {"Vzz_1e21_V_per_m2": -0.63, "asymmetry": 0.42, "isotope": "45Sc", "quadrupole_coupling_size_MHz": 3.34, "highest_NQR_line_MHz": 0.702}, "Sc2": {"Vzz_1e21_V_per_m2": 0.68, "asymmetry": 0.33, "isotope": "45Sc", "quadrupole_coupling_size_MHz": 3.6, "highest_NQR_line_MHz": 0.762}, "Sb": {"Vzz_1e21_V_per_m2": -0.6, "asymmetry": 0.23, "Vzz_axis": "at 47° to its shortest bond (to Sc)", "isotope": "121Sb", "quadrupole_coupling_size_MHz": 7.83, "highest_NQR_line_MHz": 2.32}, "Te": {"Vzz_1e21_V_per_m2": 3.93, "asymmetry": 0.26}, "Se1": {"Vzz_1e21_V_per_m2": -2.38, "asymmetry": 0.2}, "Se2": {"Vzz_1e21_V_per_m2": -2.82, "asymmetry": 0.06}}}, "ground_state": {"method": "r²SCAN", "program": "dft", "energy_above_hull_meV_per_atom": 49, "magnetic_order": "none"}, "notes_on_the_results": {"notes": ["At Sb, a coarser mesh of k-points changes the gradient by 8%.", "By Löwdin's projections, Sb's p orbital along the axis of Vzz holds 1.39 electrons, and the two across it 1.37 each on average. These counts move charge from anions to cations, so they compare only between sites with like neighbours, and to about 0.03 electron. In our tests an imbalance of under 0.2 electron followed the gradient poorly.", "At Sc1, Sc2, Te, Se1 and Se2, a coarser mesh of k-points may change the gradient by up to a quarter, or by 0.04 × 10²¹ V/m² where it is small."]}, "run_times": {"this_property": ["r²SCAN single point with electric field gradients, 2 runs (8 atoms): 18 s (1,008 k-points) and 40 s (2,200 k-points) on 16 vCPUs (AMD EPYC).", "r²SCAN single point (8 atoms, 480 k-points): 17 s on 16 vCPUs (AMD EPYC).", "Together these used 20 vCPU-minutes."]}}